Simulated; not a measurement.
{"material": "Hf0.5Zr0.5O2 with Sc on 6.25% of the cation sites and Cl on 3.12% of the anion sites, stress-free", "series": ["Hf0.5Zr0.5O2 with 2 Sc on cation sites and 2 X on anion sites, in a cell of 32 formula units, stress-free: the element X changes", "Hf0.5Zr0.5O2 with 2 X on cation sites and 2 Cl on anion sites, in a cell of 32 formula units, stress-free: the element X changes", "Hf0.5Zr0.5O2 with n Sc on cation sites and n Cl on anion sites, in a cell of 32 formula units, stress-free: the number n changes", "Fluorite oxides with 2 Sc on cation sites and 2 Cl on anion sites, in a cell of 32 formula units, stress-free: the host changes"], "method": "Plane-wave PAW DFT in our DFT code, with static nuclei, in a neutral periodic cell of 32 formula units, Hf15Zr15Sc2O62Cl2. Structures were searched with the learned potential PET-MAD, which also proposed the steps, and relaxed on r²SCAN+rVV10's forces at the k-point (¼, ¼, ¼). Values in r²SCAN, PBEsol and LDA are each relaxed again in that functional, on its own lattice, and HSE06's are single points on the r²SCAN+rVV10 structures. Energies, gaps and charges are taken on four k-points that include Γ, after a search for lower electronic states, which also tries spin in the main method, and in the others if the gap is narrow. A gap is between the last filled and the first empty level there, a defect's included. The smooth cutoff is centred at 570 eV, or 510 eV in HSE06. The cell's edges are free and its angles held. The polar phase's long axis is a, its polar and spacer layers alternate along b, and its polar axis is c. Space groups are those of the pure oxides. The starting state was tested for a plateau by relaxing its atoms further, towards 0.001 eV/Å, and then its cell if they moved, and any fall of over 0.5 meV per formula unit was kept. The reversed states and any minimum on a route weren't tested so. The cations are in one fixed quasi-random arrangement. Coordinations are Hoppe's effective ones, with their weighted bond lengths. The dopants' and vacancies' sites aren't searched again in the reversed state, so it can differ in energy. Uniform reversal is a climbing elastic band on which the rows of anions along c are held in step, as is the ions' net shift along a and b. The atoms are otherwise free. A barrier is its top over the starting state. That top wasn't tested for a second unstable direction, so a lower way may lie beside it. The polarisation is half the charge that a reversal moves along c, by Berry phases. Those phases, and the images' and the reversed state's energies, are at (¼, ¼, ¼). The steepest slope is the field along c at which the band's own path would run downhill throughout. Nothing is relaxed in a field, so it only estimates the intrinsic coercive field. Real films switch by nuclei and moving walls, at lower fields. The free path holds no atoms, and its barrier depends on the cell's size. It was searched with PET-MAD, on which its way between the saddles rests. The other methods have only the saddle that is highest in the main one.", "known_errors": ["The checks against measurements give mean differences, for r²SCAN+rVV10 unless another method is named. Our marks were set beforehand. A value's is in brackets, and changes between compositions or stresses have to be within 50% of their size, with 80% going the right way.", "The polarisation by the tetragonal route, against spontaneous ones inferred from Y-doped HfO2 films: 12% off on 3 values (mark 20%). This met our marks.", "That polarisation, against √3 times the remanent one of (111) HfO2 films with Ce, Y or Zr: 2.1 times as large on 5 values (mark 20%); the changes are 46% off; 2 of 2 go the right way. This missed our marks. A remanent value counts only the part of a film that is polar and switches.", "The steepest slope of a uniform reversal's energy against its polarisation, on the route where it's least, against the coercive fields along c of (111) HfO2 films with Ce, Y or Zr: 7.7 times as large on 5 values (mark 50%). This missed our marks. Films switch by nuclei and moving walls.", "Barriers have no measured values. Other dopants weren't checked, nor the effects of vacancies or strain.", "VASP's r²SCAN+rVV10 differs by 4% on 22 barriers (of 74 meV per formula unit on average).", "In undoped crystals, on 24 barriers (of 106 meV per formula unit on average), the differences from the RPA are 5% for r²SCAN+rVV10, 7% for r²SCAN, 5% for PBEsol, 9% for LDA and 12% for HSE06.", "The free path is searched twice, the second time harder, and the lower sound one is kept. ", "Our DFT code warns that the Berry phases' mesh is coarse, but 2×2×4 k-points changed 15 polarisations by 0.3% at most.", "Another quasi-random arrangement of the dopants changed 48 uniform barriers by 11% on average, and 37 meV per formula unit at most."], "starting_state": {"r²SCAN+rVV10": {"a_b_c_A": [5.277, 5.065, 5.087], "volume_per_cation_site_A3": 33.99, "by_element": {"Sc": {"coordination": 5.9, "bond_A": 2.137, "bader_charge_e": 2.08}, "Hf": {"coordination": 6.7, "bond_A": 2.138, "bader_charge_e": 2.73}, "Zr": {"coordination": 6.6, "bond_A": 2.149, "bader_charge_e": 2.68}, "O": {"coordination": 3.4, "bond_A": 2.14, "bader_charge_e": -1.35}, "Cl": {"coordination": 3.1, "bond_A": 2.459, "bader_charge_e": -0.7}}, "mean_anion_shifts_from_fluorite_A": {"tetragonal_along_a": 0.358, "polar_along_c": 0.298, "antipolar_along_c": 0.306}}, "gap_eV": {"r²SCAN+rVV10": 4.38, "HSE06": 5.5}}, "uniform_reversal": {"by the tetragonal structure": {"motion": "The threefold oxygens go back through their fluorite sites, and the same layers end polar.", "barrier_meV_per_formula_unit": {"r²SCAN+rVV10": 86.6, "r²SCAN": 79.8, "PBEsol": 83.0, "LDA": 84.9, "HSE06": 71.9}, "polarisation_uC_per_cm2": {"r²SCAN+rVV10": 51.8, "r²SCAN": 49.7, "PBEsol": 52.3, "LDA": 54.8}, "steepest_slope_as_a_field_there_and_back_MV_per_cm": {"r²SCAN+rVV10": [18.4, 15.2], "r²SCAN": [16.4, 12.7], "PBEsol": [18.3, 15.0], "LDA": [19.5, 16.1]}, "reversed_state's_energy_meV_per_formula_unit": {"r²SCAN+rVV10": 21.7, "r²SCAN": 21.1, "PBEsol": 19.8, "LDA": 21.3}, "r²SCAN+rVV10": {"tetragonal_minimum": "a distorted one, in which only 27% of the Hf and Zr that could have eight bonds keep them", "anions'_mean_travel_against_the_cations_A": 0.589, "effective_charge_of_an_anion_over_that_travel_e": -1.87, "images": {"charge_switched_uC_per_cm2": [0.0, 8.5, 17.1, 26.1, 34.7, 44.5, 52.5, 61.0, 71.2, 79.3, 87.3, 95.5, 103.6], "energy_meV_per_formula_unit": [0.0, 15.6, 48.2, 75.2, 83.9, 74.7, 65.8, 76.1, 86.7, 80.5, 61.1, 35.1, 21.7], "largest_force_left_eV_per_A": 0.05}}, "top": {"r²SCAN+rVV10": {"a_b_c_A": [5.285, 5.109, 5.131], "volume_per_cation_site_A3": 34.63, "by_element": {"Sc": {"coordination": 6.3, "bond_A": 2.156, "bader_charge_e": 2.11}, "Hf": {"coordination": 6.2, "bond_A": 2.12, "bader_charge_e": 2.73}, "Zr": {"coordination": 5.9, "bond_A": 2.119, "bader_charge_e": 2.67}, "O": {"coordination": 3.1, "bond_A": 2.122, "bader_charge_e": -1.35}, "Cl": {"coordination": 3.4, "bond_A": 2.534, "bader_charge_e": -0.7}}, "mean_anion_shifts_from_fluorite_A": {"tetragonal_along_a": 0.333, "polar_along_c": -0.105, "antipolar_along_c": -0.118}}, "gap_eV": {"r²SCAN+rVV10": 4.31, "HSE06": 5.42}}}, "with the layers changing roles": {"motion": "The spacer layers turn polar as the polar ones turn into spacers. Halfway is the Pbcn structure, or the tetragonal one where the antipolar shift vanishes.", "barrier_meV_per_formula_unit": {"r²SCAN+rVV10": 83.2, "r²SCAN": 57.9, "PBEsol": 80.5}, "HSE06_along_the_band": {"about": "The r²SCAN+rVV10 top is image 9, where the start is 0. HSE06 was run on each inner image whose r²SCAN+rVV10 energy over the start is positive and exceeds 80% of HSE06's at that top, and its highest counts as its top. Its own path wasn't relaxed.", "energy_by_image_meV_per_formula_unit": {"2": 22.1, "3": 33.3, "4": 27.0, "5": 16.3, "6": 5.8, "7": 12.3, "8": 27.1, "9": 42.0, "10": 49.2, "11": 50.7, "the band's end": 54.4}}, "polarisation_uC_per_cm2": {"r²SCAN+rVV10": 48.4, "r²SCAN": 41.5, "PBEsol": 49.0, "LDA": 52.1}, "steepest_slope_as_a_field_there_and_back_MV_per_cm": {"r²SCAN+rVV10": [13.0, 4.2], "r²SCAN": [11.2, 8.6], "PBEsol": [12.8, 4.9]}, "reversed_state's_energy_meV_per_formula_unit": {"r²SCAN+rVV10": 64.6, "r²SCAN": 56.1, "PBEsol": 58.9, "LDA": 66.0}, "no_field": "In LDA the band takes another way, or is too irregular for one.", "antipolar_shift_near_halfway_A": {"r²SCAN+rVV10": 0.35, "r²SCAN": 0.36, "PBEsol": 0.35, "LDA": 0.08}, "r²SCAN+rVV10": {"anions'_mean_travel_against_the_cations_A": 0.539, "effective_charge_of_an_anion_over_that_travel_e": -1.9, "images": {"charge_switched_uC_per_cm2": [0.0, 9.5, 20.3, 31.4, 42.4, 47.3, 51.1, 55.0, 59.2, 65.6, 75.3, 86.7, 96.7], "energy_meV_per_formula_unit": [0.0, 12.7, 41.4, 66.1, 75.7, 73.9, 70.8, 73.0, 79.3, 83.3, 78.4, 68.9, 64.6], "largest_force_left_eV_per_A": 0.04}}, "top": {"r²SCAN+rVV10": {"a_b_c_A": [5.515, 5.059, 5.155], "volume_per_cation_site_A3": 35.95, "by_element": {"Sc": {"coordination": 5.0, "bond_A": 2.082, "bader_charge_e": 2.09}, "Hf": {"coordination": 5.7, "bond_A": 2.092, "bader_charge_e": 2.73}, "Zr": {"coordination": 5.6, "bond_A": 2.099, "bader_charge_e": 2.69}, "O": {"coordination": 2.9, "bond_A": 2.096, "bader_charge_e": -1.35}, "Cl": {"coordination": 3.7, "bond_A": 2.567, "bader_charge_e": -0.71}}, "mean_anion_shifts_from_fluorite_A": {"tetragonal_along_a": 0.461, "polar_along_c": -0.072, "antipolar_along_c": 0.286}}, "gap_eV": {"r²SCAN+rVV10": 4.81, "HSE06": 5.95}}}, "across the cation planes": {"motion": "The threefold oxygens go on through a plane of cations, by the Pbcm structure. That moves charge the opposite way to the other two routes.", "barrier_meV_per_formula_unit": {"r²SCAN+rVV10": 124.0, "r²SCAN": 134.4, "PBEsol": 126.4, "LDA": 124.0, "HSE06": 151.1}, "polarisation_uC_per_cm2": {"r²SCAN+rVV10": 63.1, "r²SCAN": 64.5, "PBEsol": 62.9, "LDA": 62.3}, "steepest_slope_as_a_field_there_and_back_MV_per_cm": {"r²SCAN+rVV10": [13.9, 13.5], "r²SCAN": [14.7, 14.2], "PBEsol": [14.5, 14.0], "LDA": [14.9, 14.3]}, "reversed_state's_energy_meV_per_formula_unit": {"r²SCAN+rVV10": 2.5, "r²SCAN": 2.7, "PBEsol": 2.4, "LDA": 2.3}, "r²SCAN+rVV10": {"anions'_mean_travel_against_the_cations_A": 0.673, "effective_charge_of_an_anion_over_that_travel_e": -1.99, "images": {"charge_switched_uC_per_cm2": [0.0, 8.4, 19.1, 32.3, 47.0, 62.5, 78.4, 93.5, 107.0, 117.7, 126.1], "energy_meV_per_formula_unit": [0.0, 8.6, 35.1, 74.0, 109.6, 124.0, 109.8, 74.9, 36.3, 10.7, 2.5], "largest_force_left_eV_per_A": 0.04}}, "top": {"r²SCAN+rVV10": {"a_b_c_A": [5.306, 5.015, 5.015], "volume_per_cation_site_A3": 33.36, "by_element": {"Sc": {"coordination": 5.2, "bond_A": 2.089, "bader_charge_e": 2.06}, "Hf": {"coordination": 6.2, "bond_A": 2.12, "bader_charge_e": 2.71}, "Zr": {"coordination": 6.1, "bond_A": 2.133, "bader_charge_e": 2.67}, "O": {"coordination": 3.1, "bond_A": 2.111, "bader_charge_e": -1.35}, "Cl": {"coordination": 3.3, "bond_A": 2.511, "bader_charge_e": -0.71}}, "mean_anion_shifts_from_fluorite_A": {"tetragonal_along_a": 0.368, "polar_along_c": 0.622, "antipolar_along_c": 0.622}}, "gap_eV": {"r²SCAN+rVV10": 4.4, "HSE06": 5.42}}}}, "easiest_uniform_route": {"r²SCAN+rVV10": "with the layers changing roles", "r²SCAN": "with the layers changing roles", "PBEsol": "with the layers changing roles"}, "lowest_free_path_found": {"search": "PET-MAD relaxed 14 paths, towards 3 reversed states. The one that was kept, by its r²SCAN+rVV10 top, began as the route across the cation planes, taken by single rows of oxygen. It has 4 high summits in PET-MAD, of which r²SCAN+rVV10 refined 1.", "barrier_meV_per_formula_unit": {"r²SCAN+rVV10": 41.6, "r²SCAN": 45.8, "PBEsol": 41.5, "LDA": 40.5, "HSE06": 51.6}, "PET-MAD": {"deepest_well_on_the_way_under_both_polar_states_meV_per_formula_unit": 11}, "r²SCAN+rVV10": {"barrier_eV_per_cell": 1.33, "barrier_over_the_lowest_uniform_one": 0.5, "rows_of_oxygen_at_the_top": {"under a fifth of the way": 0, "on their way": 3, "over four fifths of the way": 5}}, "top": {"r²SCAN+rVV10": {"a_b_c_A": [5.273, 5.034, 5.085], "volume_per_cation_site_A3": 33.74, "by_element": {"Sc": {"coordination": 5.7, "bond_A": 2.122, "bader_charge_e": 2.08}, "Hf": {"coordination": 6.7, "bond_A": 2.135, "bader_charge_e": 2.72}, "Zr": {"coordination": 6.5, "bond_A": 2.149, "bader_charge_e": 2.67}, "O": {"coordination": 3.3, "bond_A": 2.136, "bader_charge_e": -1.35}, "Cl": {"coordination": 3.1, "bond_A": 2.474, "bader_charge_e": -0.7}}, "mean_anion_shifts_from_fluorite_A": {"tetragonal_along_a": 0.332, "polar_along_c": 0.802, "antipolar_along_c": 0.797}}, "gap_eV": {"r²SCAN+rVV10": 4.32, "HSE06": 5.44}}}, "changes": {"from": "Hf0.5Zr0.5O2, stress-free", "the barrier to uniform reversal by the tetragonal structure, in meV per formula unit": {"r²SCAN+rVV10": 24.4, "r²SCAN": 18.7, "PBEsol": 23.8, "LDA": 28.0, "HSE06": 12.5, "methods_agree_on_the_sign": "yes"}, "the barrier to uniform reversal with the layers changing roles, in meV per formula unit": {"methods_agree_on_the_sign": "yes among these, but there is no value in LDA"}, "the barrier to uniform reversal across the cation planes, in meV per formula unit": {"r²SCAN+rVV10": -24.2, "r²SCAN": -27.4, "PBEsol": -26.0, "LDA": -24.3, "HSE06": -30.4, "methods_agree_on_the_sign": "yes"}, "the barrier on the lowest free path found, in meV per formula unit": {"r²SCAN+rVV10": -15.2, "r²SCAN": -15.6, "PBEsol": -14.8, "LDA": -15.4, "methods_agree_on_the_sign": "yes"}, "the polarisation that reverses by the tetragonal structure, in μC/cm²": {"r²SCAN+rVV10": -2.0, "r²SCAN": -2.3, "PBEsol": -2.2, "LDA": -1.9, "methods_agree_on_the_sign": "yes"}, "the polarisation that reverses across the cation planes, in μC/cm²": {"r²SCAN+rVV10": -4.2, "r²SCAN": -4.0, "PBEsol": -4.1, "LDA": -4.4, "methods_agree_on_the_sign": "yes"}}, "r²SCAN+rVV10_structure_at_the_top_with_the_layers_changing_roles": {"cell_A": [[11.029, 0.0, 0.0], [0.0, 10.118, 0.0], [0.0, 0.0, 10.31]], "fractional_positions": {"Sc": "0.0120 0.0120 0.0291; 0.1866 0.5284 0.2866", "Hf": "0.0133 0.0050 0.5151; 0.9790 0.2541 0.7764; 0.0120 0.4960 0.5342; 0.9690 0.7651 0.2719; 0.2724 0.2676 0.5106; 0.2675 0.7507 0.5174; 0.4888 0.2386 0.2793; 0.4852 0.2469 0.7723; 0.5329 0.4878 0.0214; 0.5266 0.4922 0.5268; 0.4852 0.7587 0.2903; 0.7360 0.9953 0.7835; 0.7716 0.2507 0.0308; 0.7680 0.2532 0.5294; 0.7730 0.7520 0.0240", "Zr": "0.9757 0.2637 0.2743; 0.0203 0.5072 0.0190; 0.9773 0.7620 0.7709; 0.2212 0.0005 0.2699; 0.2400 0.0205 0.7317; 0.2612 0.2297 0.9944; 0.2280 0.5012 0.7692; 0.3069 0.7273 0.0445; 0.5221 0.9968 0.0253; 0.5211 0.9900 0.5362; 0.4806 0.7419 0.7735; 0.7292 0.9935 0.2823; 0.7296 0.4967 0.2783; 0.7377 0.4959 0.7782; 0.7651 0.7528 0.5286", "O": "0.1696 0.1143 0.1136; 0.0691 0.1120 0.3573; 0.1680 0.1220 0.5889; 0.1015 0.1296 0.8612; 0.0764 0.3933 0.1709; 0.1511 0.3834 0.4217; 0.0894 0.3768 0.6711; 0.1665 0.3846 0.9203; 0.1681 0.6249 0.1147; 0.0582 0.6263 0.3816; 0.1688 0.6128 0.6147; 0.0734 0.6079 0.8545; 0.0751 0.8931 0.1760; 0.1564 0.8815 0.4209; 0.0862 0.8938 0.6634; 0.4231 0.1398 0.1172; 0.3239 0.1466 0.3591; 0.4087 0.1250 0.6247; 0.3449 0.1171 0.8640; 0.4239 0.3585 0.4302; 0.3395 0.3647 0.6755; 0.4232 0.3533 0.9230; 0.4499 0.6392 0.1240; 0.3205 0.6483 0.3605; 0.4195 0.6311 0.6137; 0.3388 0.6222 0.8740; 0.3416 0.8711 0.1792; 0.4074 0.8745 0.4290; 0.3409 0.8651 0.6705; 0.4259 0.8550 0.9275; 0.6736 0.1073 0.1210; 0.5753 0.0981 0.3737; 0.6742 0.1028 0.6178; 0.5855 0.1064 0.8643; 0.5930 0.3656 0.1667; 0.6589 0.3684 0.4163; 0.5988 0.3629 0.6649; 0.6663 0.3728 0.9172; 0.6830 0.5986 0.1073; 0.5723 0.6005 0.3665; 0.6743 0.6003 0.6141; 0.5822 0.6007 0.8611; 0.5877 0.8762 0.1723; 0.6462 0.8618 0.4152; 0.5972 0.8644 0.6710; 0.6649 0.8763 0.9227; 0.9201 0.1522 0.1159; 0.8209 0.1474 0.3683; 0.9232 0.1468 0.6149; 0.8337 0.1431 0.8662; 0.8352 0.3766 0.1688; 0.9011 0.3852 0.4181; 0.8480 0.3806 0.6641; 0.9097 0.3779 0.9171; 0.9257 0.6510 0.1121; 0.8164 0.6523 0.3603; 0.9184 0.6469 0.6139; 0.8292 0.6454 0.8631; 0.8320 0.8746 0.1682; 0.8944 0.8878 0.4138; 0.8401 0.8787 0.6655; 0.9059 0.8827 0.9141", "Cl": "0.1660 0.8651 0.9119; 0.3348 0.3939 0.1701"}}, "notes_on_the_results": {"doubts": ["On the route with the layers changing roles none of HSE06's inner points lies above the end, so it's given no barrier.", "In LDA the band with the layers changing roles settled on another way than in r²SCAN+rVV10, so its top (86.1 meV per formula unit) isn't counted as this route's barrier."]}, "run_times": ["tighter r²SCAN+rVV10 relaxations of the phases in our DFT code, 15 runs (96 atoms): 59 to 147 s each on 8 vCPUs (AMD EPYC 9755).", "one route's r²SCAN+rVV10 relaxations and elastic bands in our DFT code, with starts and steps from PET-MAD, 4 runs (96 atoms): 864 to 1,510 s each on 8 vCPUs (AMD EPYC 9755).", "a search for paths with PET-MAD, and its r²SCAN+rVV10 saddles in our DFT code, 2 runs (96 atoms): 1,059 to 2,349 s each on 16 vCPUs (AMD EPYC 9755, Intel Xeon 6975P-C).", "r²SCAN+rVV10 single points in our DFT code, with a search for lower electronic states and Bader charges (96 atoms): 1,799 s on 8 vCPUs (AMD EPYC 9755).", "the phases, bands and saddle relaxed again in r²SCAN, in our DFT code, with steps from PET-MAD (96 atoms): 2,174 s on 8 vCPUs (AMD EPYC 9755).", "tighter r²SCAN relaxations of the phases in our DFT code (96 atoms): 324 s on 8 vCPUs (AMD EPYC 9755).", "r²SCAN single points in our DFT code, with a search for lower electronic states (96 atoms): 811 s on 8 vCPUs (AMD EPYC 9755).", "the phases, bands and saddle relaxed again in PBEsol, in our DFT code, with steps from PET-MAD (96 atoms): 1,777 s on 8 vCPUs (AMD EPYC 9755).", "tighter PBEsol relaxations of the phases in our DFT code (96 atoms): 312 s on 8 vCPUs (AMD EPYC 9755).", "PBEsol single points in our DFT code, with a search for lower electronic states (96 atoms): 276 s on 8 vCPUs (AMD EPYC 9755).", "the phases, bands and saddle relaxed again in LDA, in our DFT code, with steps from PET-MAD (96 atoms): 3,803 s on 8 vCPUs (AMD EPYC 9755).", "tighter LDA relaxations of the phases in our DFT code (96 atoms): 193 s on 8 vCPUs (AMD EPYC 9755).", "LDA single points in our DFT code, with a search for lower electronic states (96 atoms): 180 s on 8 vCPUs (AMD EPYC 9755).", "HSE06 single points in our DFT code, with a search for lower electronic states, 3 runs (96 atoms): 15 to 98 s each on one H100.", "r²SCAN+rVV10 single points in our DFT code, with a search for lower electronic states and Berry phases (96 atoms): 2,740 s on 8 vCPUs (AMD EPYC 9755).", "r²SCAN single points in our DFT code, with a search for lower electronic states and Berry phases (96 atoms): 3,909 s on 8 vCPUs (AMD EPYC 9755).", "PBEsol single points in our DFT code, with a search for lower electronic states and Berry phases (96 atoms): 850 s on 8 vCPUs (AMD EPYC 9755).", "LDA single points in our DFT code, with a search for lower electronic states and Berry phases (96 atoms): 647 s on 8 vCPUs (AMD EPYC 9755).", "r²SCAN+rVV10 single points in our DFT code, with a search for lower electronic states, 2 runs (96 atoms): 359 to 368 s each on 8 vCPUs (AMD EPYC 9755)."]}